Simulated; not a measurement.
{"formula": "Rb2LiInH6", "space_group": "Fm-3m", "property": "band gap", "method": {"name": "HSE06, without phonons or spin–orbit coupling, but for the values that name the coupling", "program": "dft", "known_error": "In our tests on 150 semiconductors to which it gave 1 to 4 eV, HSE06 missed the measured gap by 0.3 eV on average, and was up to about 1 eV too narrow in ionic ones."}, "structure": {"cell": {"a": 8.329}, "sites": [["Rb", "8c", 0.25, 0.25, 0.25], ["Li", "4a", 0, 0, 0], ["In", "4b", 0.5, 0.5, 0.5], ["H", "24e", 0.2628, 0, 0]], "relaxed_in": "r²SCAN", "starting_structure": "a calculated one from the Alexandria database"}, "values": {"band_gap_eV": 2.04, "gap_type": "indirect", "valence_top_at": "X", "conduction_bottom_at": "Γ", "least_direct_gap_eV": 2.52, "least_direct_gap_at": "Γ", "band_gap_with_spin_orbit_eV": 2.04}, "ground_state": {"method": "r²SCAN", "program": "dft", "energy_above_hull_meV_per_atom": 35, "band_gap_eV": 1.58, "magnetic_order": "none"}, "notes_on_the_results": {"notes": ["Spin–orbit coupling doesn't change the gap in r²SCAN on this structure, and so is taken not to change HSE06's."]}, "run_times": {"this_property": ["HSE06 single point (10 atoms, 4×4×4 k-mesh): 11 s on 16 vCPUs (Intel Xeon).", "r²SCAN+SOC single point with band energies (10 atoms, 4×4×4 k-mesh, with a search for the band edges over many further k-points): 7 s on 16 vCPUs (Intel Xeon).", "Together these used 4.8 vCPU-minutes.", "Of these, the runs added for a study of the band edges with spin–orbit coupling (methods run: r²SCAN+SOC) used 1.9 vCPU-minutes.", "A calculation may also rest on runs that weren't added for it."]}}